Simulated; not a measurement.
{"material": "Sr on AlGaN₂(0001)", "family": "contacts to nitride semiconductors", "design": {"semiconductor": "AlGaN2", "face": "(0001)", "contact": "Sr"}, "name": "Sr on AlGaN₂(0001)", "semiconductor": "AlGaN2", "semiconductor_face": "(0001)", "contact": "Sr", "contact_structure": "fcc", "contact_space_group": "Fm-3m", "spin": "none, so any magnetic order is left out", "terminating_element": null, "segregated_element": null, "method": "Periodic cells of alternating semiconductor and contact, each with two interfaces and its own orientation of the contact, which takes the strain. The learned potential PET-MAD chose each cell's endings and arrangement. Our DFT code then relaxed all but the semiconductor's middle in r²SCAN (PAW, 480 eV). A barrier joins r²SCAN's Fermi level to the bulk's HSE06 band edges through the electrostatic potential in that middle, with spin–orbit coupling in the valence edge. It is the named face's, and the interface energy is the mean of that face's and the opposite one's. The interface energy is against the bulk semiconductor and the strained contact, whose strain energy is the learned potential's, at the chemical potentials given, which are in the middle of any range that is left free, and against the pure element for any added atoms. That with no reservoir has each cell at the potentials that favour it least, of those that the two crystals allow with the difference between the two mixed elements held as given. A relaxation has settled once its forces are under 0.12 eV/Å and the next step promises under 0.03 eV, or once they are under 0.35 eV/Å and two steps have gained under 0.03 eV.", "check_against_measurements": {"summary": "This method failed its comparison with measurements on such contacts. Against published electron barriers of 13 contacts on GaN and AlN, it was 1.16 eV off (root mean square), though studies of n-type and p-type layers differ by more than that among themselves. Within one study, the difference between two contacts was 1.00 eV off, which is worse than the 0.42 eV of predicting none. AlGaN₂, BN, most compounds and interface energies are unchecked. That comparison came before the search was made to favour stoichiometric faces, and a rerun of most of its cases was still worse than predicting none. The calculated gaps of GaN and AlN are 3.15 and 5.61 eV, against a measured 3.43 (Liu et al., MRS Proceedings) and 6.02 (Physical Review B 82, 075208, 2010). So these values are this method's, and aren't known to be a real contact's.", "properties": {}}, "notes": ["across this face the ordered alloy is a stack of pure planes, and each face is tried with only three of its four endings, so which parent compound's layer the contact meets, and a surplus of up to a plane, needn't be a preference", "on this polar face the barrier is rough, as the potential's slope in the semiconductor's middle is followed in a straight line to the face", "every interface is clean and at 0 K; the search lets the outer 3 to 4 Å of each crystal mix, which for a reactive metal can take up most or all of the contact, as that may be only 11 Å thick", "the search is short and can miss the lowest arrangement, and the barriers have no image lowering or band bending", "the k-mesh is shifted to leave out the zone's centre, so states at a band's very edge aren't sampled; a negative barrier means that the Fermi level lies in the band, and its size is rough", "VASP supplied the band edges' small steps from the k-mesh to the true extrema, and the spin–orbit shift", "the two mixed elements' chemical potentials differ as the energies of formation of AlN and GaN do, or as nearly as the contact allows", "in choosing the cells, any more or less N than a stoichiometric face has was priced at whichever end of the semiconductor's range of chemical potentials favours it least", "AlGaN₂ is an ordered crystal, which stands for the alloy with equal parts", "the search could add or remove outer atoms, so the element that meets the contact needn't be the one that usually ends this face"], "caution": "Some of these results are doubtful; see the notes after them.", "electron_barrier_eV": 0.7, "hole_barrier_eV": 3.48, "hse06_band_gap_eV": 4.18, "interface_energy_J_per_m2": 0.57, "interface_energy_with_no_reservoir_J_per_m2": 0.66, "values_are": "means over the cells", "cells_without_a_result": 0, "barrier_standard_error_eV": 0.78, "barrier_standard_error_is": "from these cells' scatter", "chemical_potentials_against_the_elements_eV": {"Al": -2.6, "Ga": -0.65, "N": -0.65, "Sr": 0.0}, "cells": [{"contact_face": "(111)", "contact_strains_percent": [-3.5, -3.5], "area_angstrom2": 60.0, "formula": "Al28Ga35N63Sr19", "electron_barrier_eV": 1.49, "hole_barrier_eV": 2.7, "interface_energy_J_per_m2": 0.43, "rough_electron_barrier_at_the_opposite_face_eV": 2.29, "k_mesh": [4, 4, 1], "largest_force_eV_per_angstrom": 0.197, "relaxation_settled": true, "thickest_mixed_layer_angstrom": 1.3, "contact_atoms": 19, "contact_atoms_over_3.6_angstrom_from_the_semiconductors": 11, "structure_from_the_learned_potential": {"lattice_angstrom": [[-1.573, 8.172, 0.0], [-6.291, -5.448, 0.0], [2.941, -1.567, 39.64]], "species": ["Sr", "Sr", "Sr", "Sr", "N", "N", "N", "N", "N", "N", "N", "Ga", "Ga", "Ga", "Ga", "Ga", "Ga", "Ga", "N", "N", "N", "N", "N", "N", "N", "Al", "Al", "Al", "Al", "Al", "Al", "Al", "N", "N", "N", "N", "N", "N", "N", "Ga", "Ga", "Ga", "Ga", "Ga", "Ga", "Ga", "N", "N", "N", "N", "N", "N", "N", "Al", "Al", "Al", "Al", "Al", "Al", "Al", "N", "N", "N", "N", "N", "N", "N", "Ga", "Ga", "Ga", "Ga", "Ga", "Ga", "Ga", "N", "N", "N", "N", "N", "N", "N", "Al", "Al", "Al", "Al", "Al", "Al", "Al", "N", "N", "N", "N", "N", "N", "N", "Ga", "Ga", "Ga", "Ga", "Ga", "Ga", "Ga", "Al", "Al", "Al", "Al", "N", "N", "N", "N", "N", "N", "N", "Al", "Al", "Al", "Ga", "N", "Ga", "Ga", "Ga", "N", "N", "Ga", "N", "N", "N", "N", "Ga", "Sr", "Sr", "Sr", "Ga", "Sr", "Sr", "Sr", "Sr", "Sr", "Sr", "Sr", "Sr", "Sr", "Sr", "Sr", "Sr"], "cartesian_positions_angstrom": [[-4.72, -0.908, -12.506], [-5.811, 3.583, -12.406], [-1.773, 1.351, -12.408], [-1.853, 5.968, -12.405], [0.0, -0.002, -10.77], [-6.29, -0.039, -10.622], [-3.179, 0.016, -10.622], [-4.687, -2.707, -10.622], [-3.12, 5.451, -10.479], [-1.582, 2.698, -10.479], [-4.735, 2.742, -10.478], [-6.3, 1.777, -9.891], [-1.6, -0.881, -9.892], [-6.254, -3.623, -9.892], [-1.558, 4.486, -9.82], [-3.198, 1.828, -9.82], [-4.68, 4.578, -9.82], [-4.718, -0.91, -9.757], [-6.307, 1.804, -7.924], [-1.572, -0.888, -7.924], [-6.272, -3.643, -7.924], [-1.561, 4.534, -7.872], [-3.154, 1.808, -7.872], [-4.718, 4.551, -7.872], [-4.717, -0.909, -7.853], [-1.566, 2.711, -7.327], [-4.73, 2.724, -7.327], [-3.137, 5.458, -7.328], [0.001, -0.001, -7.33], [-6.301, 0.006, -7.297], [-3.133, 0.006, -7.298], [-4.717, -2.738, -7.298], [-4.723, -2.725, -5.418], [-6.29, 0.005, -5.418], [-3.142, -0.003, -5.419], [-4.723, 2.724, -5.434], [-0.0, 0.001, -5.438], [-1.571, 2.72, -5.434], [-3.144, 5.453, -5.434], [-6.295, -3.635, -4.756], [-1.574, 4.538, -4.762], [-4.718, -0.907, -4.754], [-6.292, 1.821, -4.756], [-1.568, -0.909, -4.756], [-3.147, 1.819, -4.762], [-4.716, 4.541, -4.762], [-6.291, -3.632, -2.798], [-1.573, 4.54, -2.798], [-4.718, -0.908, -2.798], [-6.291, 1.816, -2.798], [-1.573, -0.908, -2.798], [-3.145, 1.816, -2.798], [-4.718, 4.54, -2.798], [-4.718, -2.724, -2.226], [-6.291, 0.0, -2.226], [-3.145, 0.0, -2.226], [-4.718, 2.724, -2.226], [0.0, 0.0, -2.226], [-1.573, 2.724, -2.226], [-3.145, 5.448, -2.226], [-4.718, -2.724, -0.334], [-6.291, 0.0, -0.334], [-3.145, 0.0, -0.334], [-4.718, 2.724, -0.334], [0.0, 0.0, -0.334], [-1.573, 2.724, -0.334], [-3.145, 5.448, -0.334], [-6.291, -3.632, 0.334], [-1.573, 4.54, 0.334], [-4.718, -0.908, 0.334], [-6.291, 1.816, 0.334], [-1.573, -0.908, 0.334], [-3.145, 1.816, 0.334], [-4.718, 4.54, 0.334], [-6.291, -3.632, 2.3], [-1.573, 4.54, 2.3], [-4.718, -0.908, 2.3], [-6.291, 1.816, 2.3], [-1.573, -0.908, 2.3], [-3.145, 1.816, 2.3], [-4.718, 4.54, 2.3], [-4.718, -2.724, 2.872], [-6.291, 0.0, 2.872], [-3.145, 0.0, 2.872], [-4.718, 2.724, 2.872], [0.0, 0.0, 2.872], [-1.573, 2.724, 2.872], [-3.145, 5.448, 2.872], [-4.719, -2.733, 4.759], [-6.3, 0.009, 4.778], [-3.126, -0.003, 4.781], [-4.723, 2.71, 4.753], [0.012, -0.013, 4.784], [-1.577, 2.728, 4.779], [-3.138, 5.447, 4.801], [-6.294, -3.64, 5.403], [-1.56, 4.538, 5.439], [-4.719, -0.908, 5.394], [-6.274, 1.817, 5.436], [-1.561, -0.902, 5.432], [-3.158, 1.822, 5.429], [-4.725, 4.516, 5.395], [-4.726, -2.723, 7.881], [-3.207, 5.412, 7.873], [-1.572, 2.639, 7.963], [-3.223, 0.026, 7.948], [-6.298, -3.643, 7.347], [-6.26, 1.831, 7.406], [-4.725, -0.897, 7.342], [-1.568, 4.524, 7.487], [-3.157, 1.806, 7.412], [-4.736, 4.521, 7.349], [-1.58, -0.892, 7.497], [-6.234, 0.038, 7.987], [-4.703, 2.74, 8.068], [-6.212, -5.411, 7.982], [-4.783, -1.061, 10.598], [-6.25, -0.054, 9.879], [-1.574, 4.541, 9.914], [-3.17, 1.814, 10.754], [-4.776, 4.565, 10.609], [-0.007, 0.054, 9.873], [-4.602, 2.79, 9.927], [-1.571, -0.85, 9.898], [-3.237, -0.016, 9.912], [-1.552, 2.682, 9.928], [-4.706, -2.764, 9.722], [-3.186, 5.464, 9.849], [-6.21, -3.624, 10.59], [-6.234, 1.841, 11.451], [-2.586, -0.568, 12.917], [-1.564, 3.416, 12.946], [-4.75, -2.862, 12.779], [-3.31, 5.723, 16.38], [-0.368, 8.657, 15.543], [-2.618, 1.715, 16.505], [0.652, 4.474, 16.076], [-1.821, 3.924, 19.872], [-5.012, 1.201, 19.758], [-1.037, -0.176, 19.82], [-4.237, -2.895, 19.709], [-0.24, 2.093, 23.384], [-3.374, -0.615, 23.292], [-1.012, 6.16, 23.313], [-4.21, 3.464, 23.292]]}, "structure_relaxed_in_r2scan": {"lattice_angstrom": [[-1.573, 8.172, 0.0], [-6.291, -5.448, 0.0], [2.872, -1.565, 39.66]], "species": ["Sr", "Sr", "Sr", "Sr", "N", "N", "N", "N", "N", "N", "N", "Ga", "Ga", "Ga", "Ga", "Ga", "Ga", "Ga", "N", "N", "N", "N", "N", "N", "N", "Al", "Al", "Al", "Al", "Al", "Al", "Al", "N", "N", "N", "N", "N", "N", "N", "Ga", "Ga", "Ga", "Ga", "Ga", "Ga", "Ga", "N", "N", "N", "N", "N", "N", "N", "Al", "Al", "Al", "Al", "Al", "Al", "Al", "N", "N", "N", "N", "N", "N", "N", "Ga", "Ga", "Ga", "Ga", "Ga", "Ga", "Ga", "N", "N", "N", "N", "N", "N", "N", "Al", "Al", "Al", "Al", "Al", "Al", "Al", "N", "N", "N", "N", "N", "N", "N", "Ga", "Ga", "Ga", "Ga", "Ga", "Ga", "Ga", "Al", "Al", "Al", "Al", "N", "N", "N", "N", "N", "N", "N", "Al", "Al", "Al", "Ga", "N", "Ga", "Ga", "Ga", "N", "N", "Ga", "N", "N", "N", "N", "Ga", "Sr", "Sr", "Sr", "Ga", "Sr", "Sr", "Sr", "Sr", "Sr", "Sr", "Sr", "Sr", "Sr", "Sr", "Sr", "Sr"], "cartesian_positions_angstrom": [[-4.723, -0.904, -12.532], [-5.814, 3.58, -12.418], [-1.765, 1.353, -12.406], [-1.854, 5.968, -12.41], [-0.0, 0.002, -10.73], [-6.289, -0.037, -10.6], [-3.18, 0.018, -10.599], [-4.688, -2.702, -10.601], [-3.121, 5.453, -10.46], [-1.582, 2.702, -10.456], [-4.734, 2.744, -10.463], [-6.301, 1.781, -9.889], [-1.6, -0.88, -9.889], [-6.254, -3.622, -9.887], [-1.559, 4.493, -9.817], [-3.197, 1.829, -9.818], [-4.684, 4.578, -9.82], [-4.718, -0.908, -9.766], [-6.309, 1.807, -7.903], [-1.573, -0.888, -7.903], [-6.275, -3.642, -7.902], [-1.562, 4.537, -7.854], [-3.155, 1.809, -7.854], [-4.721, 4.552, -7.856], [-4.719, -0.908, -7.846], [-1.568, 2.714, -7.331], [-4.731, 2.725, -7.331], [-3.14, 5.458, -7.331], [-0.001, 0.0, -7.328], [-6.3, 0.007, -7.302], [-3.136, 0.005, -7.301], [-4.719, -2.735, -7.301], [-4.723, -2.724, -5.411], [-6.289, 0.004, -5.411], [-3.144, -0.004, -5.411], [-4.723, 2.724, -5.426], [-0.0, -0.0, -5.427], [-1.571, 2.72, -5.426], [-3.144, 5.452, -5.427], [-6.294, -3.634, -4.761], [-1.574, 4.538, -4.768], [-4.719, -0.908, -4.758], [-6.292, 1.82, -4.76], [-1.57, -0.909, -4.761], [-3.148, 1.818, -4.768], [-4.716, 4.54, -4.768], [-6.291, -3.632, -2.798], [-1.573, 4.54, -2.798], [-4.718, -0.908, -2.798], [-6.291, 1.816, -2.798], [-1.573, -0.908, -2.798], [-3.145, 1.816, -2.798], [-4.718, 4.54, -2.798], [-4.718, -2.724, -2.226], [-6.291, 0.0, -2.226], [-3.145, 0.0, -2.226], [-4.718, 2.724, -2.226], [0.0, 0.0, -2.226], [-1.573, 2.724, -2.226], [-3.145, 5.448, -2.226], [-4.718, -2.724, -0.334], [-6.291, 0.0, -0.334], [-3.145, 0.0, -0.334], [-4.718, 2.724, -0.334], [0.0, 0.0, -0.334], [-1.573, 2.724, -0.334], [-3.145, 5.448, -0.334], [-6.291, -3.632, 0.334], [-1.573, 4.54, 0.334], [-4.718, -0.908, 0.334], [-6.291, 1.816, 0.334], [-1.573, -0.908, 0.334], [-3.145, 1.816, 0.334], [-4.718, 4.54, 0.334], [-6.291, -3.632, 2.3], [-1.573, 4.54, 2.3], [-4.718, -0.908, 2.3], [-6.291, 1.816, 2.3], [-1.573, -0.908, 2.3], [-3.145, 1.816, 2.3], [-4.718, 4.54, 2.3], [-4.718, -2.724, 2.872], [-6.291, 0.0, 2.872], [-3.145, 0.0, 2.872], [-4.718, 2.724, 2.872], [0.0, 0.0, 2.872], [-1.573, 2.724, 2.872], [-3.145, 5.448, 2.872], [-4.721, -2.725, 4.757], [-6.293, 0.002, 4.771], [-3.139, 0.003, 4.768], [-4.714, 2.713, 4.755], [0.001, -0.008, 4.77], [-1.579, 2.728, 4.771], [-3.138, 5.45, 4.784], [-6.297, -3.637, 5.413], [-1.562, 4.536, 5.441], [-4.716, -0.906, 5.412], [-6.28, 1.82, 5.445], [-1.571, -0.9, 5.44], [-3.151, 1.818, 5.443], [-4.722, 4.523, 5.406], [-4.718, -2.73, 7.897], [-3.196, 5.423, 7.892], [-1.566, 2.656, 7.985], [-3.195, 0.017, 7.976], [-6.294, -3.642, 7.358], [-6.263, 1.824, 7.401], [-4.716, -0.902, 7.358], [-1.568, 4.526, 7.45], [-3.151, 1.813, 7.405], [-4.725, 4.515, 7.344], [-1.57, -0.897, 7.444], [-6.238, 0.028, 7.998], [-4.706, 2.734, 8.079], [-6.224, -5.424, 8.003], [-4.767, -1.069, 10.612], [-6.235, -0.059, 9.878], [-1.561, 4.548, 10.016], [-3.16, 1.805, 10.751], [-4.782, 4.563, 10.631], [-0.004, 0.064, 9.888], [-4.59, 2.797, 9.926], [-1.558, -0.869, 10.043], [-3.218, -0.029, 9.914], [-1.554, 2.682, 9.928], [-4.704, -2.771, 9.723], [-3.19, 5.448, 9.832], [-6.209, -3.612, 10.619], [-6.214, 1.81, 11.472], [-2.679, -0.478, 13.082], [-1.677, 3.404, 13.048], [-4.791, -2.786, 12.77], [-3.098, 5.783, 16.492], [-0.126, 8.716, 15.343], [-2.403, 1.706, 16.682], [0.775, 4.516, 15.923], [-1.75, 3.956, 20.018], [-4.992, 1.219, 19.69], [-1.0, -0.146, 19.993], [-4.237, -2.901, 19.642], [-0.254, 2.07, 23.561], [-3.412, -0.591, 23.328], [-1.01, 6.123, 23.418], [-4.268, 3.52, 23.281]]}}, {"contact_face": "(111)", "contact_strains_percent": [-3.5, -3.5], "area_angstrom2": 60.0, "formula": "Al28Ga29N59Sr20", "electron_barrier_eV": -0.08, "hole_barrier_eV": 4.27, "interface_energy_J_per_m2": 0.71, "rough_electron_barrier_at_the_opposite_face_eV": 2.67, "k_mesh": [4, 4, 1], "largest_force_eV_per_angstrom": 0.337, "relaxation_settled": true, "thickest_mixed_layer_angstrom": 1.4, "contact_atoms": 20, "contact_atoms_over_3.6_angstrom_from_the_semiconductors": 9, "structure_from_the_learned_potential": {"lattice_angstrom": [[-1.573, 8.172, 0.0], [-6.291, -5.448, 0.0], [-1.535, -4.929, 37.669]], "species": ["Sr", "Sr", "Sr", "Sr", "N", "N", "N", "N", "N", "N", "N", "Ga", "Ga", "Ga", "Ga", "Ga", "Ga", "Ga", "N", "N", "N", "N", "N", "N", "N", "Al", "Al", "Al", "Al", "Al", "Al", "Al", "N", "N", "N", "N", "N", "N", "N", "Ga", "Ga", "Ga", "Ga", "Ga", "Ga", "Ga", "N", "N", "N", "N", "N", "N", "N", "Al", "Al", "Al", "Al", "Al", "Al", "Al", "N", "N", "N", "N", "N", "N", "N", "Ga", "Ga", "Ga", "Ga", "Ga", "Ga", "Ga", "N", "N", "N", "N", "N", "N", "N", "Al", "Al", "Al", "Al", "Al", "Al", "Al", "N", "N", "N", "N", "N", "N", "N", "Ga", "Ga", "Ga", "Ga", "Ga", "Ga", "Ga", "Al", "Al", "Al", "N", "Al", "N", "N", "N", "N", "N", "N", "Al", "Al", "Al", "N", "N", "Sr", "N", "Sr", "Sr", "Sr", "Ga", "Sr", "Sr", "Sr", "Sr", "Sr", "Sr", "Sr", "Sr", "Sr", "Sr", "Sr", "Sr"], "cartesian_positions_angstrom": [[-4.717, 4.538, -12.506], [-4.24, 0.858, -12.41], [-1.772, 6.8, -12.412], [-6.578, -2.206, -12.413], [-6.292, -0.002, -10.775], [-3.181, 5.464, -10.621], [-4.718, -2.763, -10.623], [-4.688, 2.742, -10.622], [-1.552, 2.727, -10.484], [-1.582, 8.149, -10.483], [-3.163, 0.017, -10.482], [-4.729, -0.947, -9.895], [-1.601, 4.567, -9.895], [-6.255, 1.825, -9.894], [-6.278, -3.683, -9.824], [-1.625, -0.896, -9.823], [-3.11, 1.853, -9.822], [-4.72, 4.539, -9.758], [-1.573, 4.56, -7.926], [-4.736, -0.919, -7.926], [-6.274, 1.805, -7.926], [-6.28, -3.637, -7.874], [-3.147, 1.827, -7.874], [-1.582, -0.916, -7.874], [-4.718, 4.539, -7.854], [-1.567, 8.161, -7.33], [-3.158, -0.0, -7.33], [-1.566, 2.734, -7.33], [-6.291, -0.001, -7.332], [-3.134, 5.454, -7.299], [-4.73, -2.718, -7.299], [-4.719, 2.71, -7.299], [-4.718, -2.719, -5.418], [-6.292, 0.0, -5.439], [-3.152, -0.0, -5.435], [-4.724, 2.723, -5.418], [0.002, -0.004, -5.435], [-1.572, 2.729, -5.435], [-3.143, 5.445, -5.418], [-6.293, -3.634, -4.764], [-1.569, 4.539, -4.758], [-4.72, -0.903, -4.758], [-6.295, 1.813, -4.758], [-1.575, -0.905, -4.765], [-3.144, 1.817, -4.764], [-4.719, 4.541, -4.756], [-6.291, -3.632, -2.798], [-1.573, 4.54, -2.798], [-4.718, -0.908, -2.798], [-6.291, 1.816, -2.798], [-1.573, -0.908, -2.798], [-3.145, 1.816, -2.798], [-4.718, 4.54, -2.798], [-4.718, -2.724, -2.226], [-6.291, 0.0, -2.226], [-3.145, 0.0, -2.226], [-4.718, 2.724, -2.226], [0.0, 0.0, -2.226], [-1.573, 2.724, -2.226], [-3.145, 5.448, -2.226], [-4.718, -2.724, -0.334], [-6.291, 0.0, -0.334], [-3.145, 0.0, -0.334], [-4.718, 2.724, -0.334], [0.0, 0.0, -0.334], [-1.573, 2.724, -0.334], [-3.145, 5.448, -0.334], [-6.291, -3.632, 0.334], [-1.573, 4.54, 0.334], [-4.718, -0.908, 0.334], [-6.291, 1.816, 0.334], [-1.573, -0.908, 0.334], [-3.145, 1.816, 0.334], [-4.718, 4.54, 0.334], [-6.291, -3.632, 2.3], [-1.573, 4.54, 2.3], [-4.718, -0.908, 2.3], [-6.291, 1.816, 2.3], [-1.573, -0.908, 2.3], [-3.145, 1.816, 2.3], [-4.718, 4.54, 2.3], [-4.718, -2.724, 2.872], [-6.291, 0.0, 2.872], [-3.145, 0.0, 2.872], [-4.718, 2.724, 2.872], [0.0, 0.0, 2.872], [-1.573, 2.724, 2.872], [-3.145, 5.448, 2.872], [-4.788, -2.729, 4.767], [-6.275, 0.047, 4.788], [-3.165, -0.013, 4.877], [-4.773, 2.697, 4.747], [0.073, 0.033, 4.79], [-1.529, 2.71, 4.762], [-3.137, 5.429, 4.874], [-6.299, -3.648, 5.57], [-1.471, 4.502, 5.376], [-4.807, -0.964, 5.44], [-6.294, 1.815, 5.592], [-1.483, -0.854, 5.278], [-3.154, 1.906, 5.289], [-4.826, 4.497, 5.311], [-3.158, 5.436, 7.148], [-3.152, -0.002, 7.201], [-4.604, 2.765, 7.962], [-4.715, 4.504, 7.238], [-1.697, 2.77, 7.974], [-3.147, 1.815, 7.224], [-1.568, -0.91, 7.32], [-1.554, 4.578, 7.376], [-4.704, -0.937, 7.464], [-6.332, -3.614, 7.579], [-6.297, 1.856, 7.629], [-4.591, -2.82, 8.141], [-0.15, 0.005, 8.258], [-6.275, -0.028, 8.24], [-4.161, -3.028, 9.912], [-0.598, -0.129, 10.073], [-2.552, 5.31, 10.365], [-6.303, -0.201, 10.069], [-3.833, -0.645, 10.412], [-6.467, -2.872, 10.708], [-6.0, 2.38, 10.747], [-0.993, -0.142, 12.05], [-5.508, -4.498, 14.523], [-2.341, -1.804, 14.346], [-6.364, -0.274, 14.033], [-2.976, 2.157, 13.972], [-1.551, 6.885, 17.925], [-4.665, 4.152, 17.895], [-0.76, 2.85, 17.81], [-3.912, 0.101, 17.764], [-2.314, 4.578, 21.396], [-5.495, 1.903, 21.392], [-1.543, 0.538, 21.338], [-4.653, -2.168, 21.369]]}, "structure_relaxed_in_r2scan": {"lattice_angstrom": [[-1.573, 8.172, 0.0], [-6.291, -5.448, 0.0], [-1.508, -4.909, 37.778]], "species": ["Sr", "Sr", "Sr", "Sr", "N", "N", "N", "N", "N", "N", "N", "Ga", "Ga", "Ga", "Ga", "Ga", "Ga", "Ga", "N", "N", "N", "N", "N", "N", "N", "Al", "Al", "Al", "Al", "Al", "Al", "Al", "N", "N", "N", "N", "N", "N", "N", "Ga", "Ga", "Ga", "Ga", "Ga", "Ga", "Ga", "N", "N", "N", "N", "N", "N", "N", "Al", "Al", "Al", "Al", "Al", "Al", "Al", "N", "N", "N", "N", "N", "N", "N", "Ga", "Ga", "Ga", "Ga", "Ga", "Ga", "Ga", "N", "N", "N", "N", "N", "N", "N", "Al", "Al", "Al", "Al", "Al", "Al", "Al", "N", "N", "N", "N", "N", "N", "N", "Ga", "Ga", "Ga", "Ga", "Ga", "Ga", "Ga", "Al", "Al", "Al", "N", "Al", "N", "N", "N", "N", "N", "N", "Al", "Al", "Al", "N", "N", "Sr", "N", "Sr", "Sr", "Sr", "Ga", "Sr", "Sr", "Sr", "Sr", "Sr", "Sr", "Sr", "Sr", "Sr", "Sr", "Sr", "Sr"], "cartesian_positions_angstrom": [[-4.716, 4.539, -12.534], [-4.208, 0.851, -12.443], [-1.769, 6.819, -12.434], [-6.592, -2.214, -12.436], [-6.29, 0.002, -10.71], [-3.178, 5.467, -10.579], [-4.715, -2.761, -10.58], [-4.685, 2.746, -10.58], [-1.542, 2.731, -10.444], [-1.582, 8.144, -10.441], [-3.164, 0.025, -10.445], [-4.731, -0.941, -9.894], [-1.595, 4.571, -9.892], [-6.252, 1.822, -9.892], [-6.273, -3.681, -9.822], [-1.624, -0.896, -9.821], [-3.11, 1.857, -9.821], [-4.717, 4.542, -9.764], [-1.572, 4.561, -7.89], [-4.735, -0.917, -7.891], [-6.272, 1.806, -7.89], [-6.279, -3.636, -7.844], [-3.146, 1.829, -7.844], [-1.582, -0.914, -7.844], [-4.717, 4.541, -7.834], [-1.566, 8.161, -7.338], [-3.158, 0.002, -7.337], [-1.564, 2.736, -7.337], [-6.29, 0.001, -7.331], [-3.135, 5.454, -7.306], [-4.727, -2.717, -7.306], [-4.718, 2.714, -7.306], [-4.715, -2.72, -5.403], [-6.29, 0.0, -5.417], [-3.15, 0.0, -5.419], [-4.722, 2.724, -5.403], [0.003, -0.004, -5.419], [-1.57, 2.729, -5.419], [-3.142, 5.445, -5.403], [-6.292, -3.634, -4.778], [-1.568, 4.539, -4.77], [-4.718, -0.903, -4.77], [-6.294, 1.814, -4.77], [-1.574, -0.905, -4.778], [-3.142, 1.817, -4.778], [-4.718, 4.541, -4.767], [-6.291, -3.632, -2.798], [-1.573, 4.54, -2.798], [-4.718, -0.908, -2.798], [-6.291, 1.816, -2.798], [-1.573, -0.908, -2.798], [-3.145, 1.816, -2.798], [-4.718, 4.54, -2.798], [-4.718, -2.724, -2.226], [-6.291, 0.0, -2.226], [-3.145, 0.0, -2.226], [-4.718, 2.724, -2.226], [0.0, 0.0, -2.226], [-1.573, 2.724, -2.226], [-3.145, 5.448, -2.226], [-4.718, -2.724, -0.334], [-6.291, 0.0, -0.334], [-3.145, 0.0, -0.334], [-4.718, 2.724, -0.334], [0.0, 0.0, -0.334], [-1.573, 2.724, -0.334], [-3.145, 5.448, -0.334], [-6.291, -3.632, 0.334], [-1.573, 4.54, 0.334], [-4.718, -0.908, 0.334], [-6.291, 1.816, 0.334], [-1.573, -0.908, 0.334], [-3.145, 1.816, 0.334], [-4.718, 4.54, 0.334], [-6.291, -3.632, 2.3], [-1.573, 4.54, 2.3], [-4.718, -0.908, 2.3], [-6.291, 1.816, 2.3], [-1.573, -0.908, 2.3], [-3.145, 1.816, 2.3], [-4.718, 4.54, 2.3], [-4.718, -2.724, 2.872], [-6.291, 0.0, 2.872], [-3.145, 0.0, 2.872], [-4.718, 2.724, 2.872], [0.0, 0.0, 2.872], [-1.573, 2.724, 2.872], [-3.145, 5.448, 2.872], [-4.769, -2.722, 4.762], [-6.28, 0.03, 4.783], [-3.156, -0.022, 4.78], [-4.759, 2.698, 4.744], [0.036, 0.02, 4.788], [-1.546, 2.724, 4.763], [-3.136, 5.44, 4.781], [-6.299, -3.639, 5.56], [-1.52, 4.53, 5.419], [-4.763, -0.936, 5.455], [-6.305, 1.817, 5.573], [-1.528, -0.882, 5.346], [-3.153, 1.849, 5.328], [-4.774, 4.518, 5.326], [-3.183, 5.435, 7.485], [-3.154, 0.014, 7.531], [-4.649, 2.771, 7.969], [-4.725, 4.506, 7.235], [-1.692, 2.765, 8.038], [-3.161, 1.82, 7.262], [-1.573, -0.904, 7.35], [-1.56, 4.581, 7.402], [-4.711, -0.946, 7.449], [-6.342, -3.613, 7.552], [-6.307, 1.862, 7.59], [-4.622, -2.816, 8.151], [-0.12, 0.012, 8.306], [-6.257, -0.012, 8.256], [-4.177, -3.085, 9.893], [-0.498, -0.149, 10.116], [-2.339, 5.357, 10.673], [-6.232, -0.197, 10.062], [-3.907, -0.774, 10.733], [-6.469, -2.914, 10.802], [-5.902, 2.444, 10.862], [-0.987, -0.105, 12.103], [-5.437, -4.534, 14.626], [-2.297, -1.856, 14.431], [-6.305, -0.359, 14.385], [-2.897, 2.125, 14.114], [-1.56, 6.849, 18.066], [-4.606, 4.131, 17.992], [-0.771, 2.807, 17.988], [-3.894, 0.045, 17.916], [-2.352, 4.502, 21.543], [-5.434, 1.872, 21.512], [-1.595, 0.505, 21.49], [-4.642, -2.202, 21.5]]}}], "notes_on_the_results": {"notes": ["at electron barriers under 0.21 eV the Fermi level is inside r²SCAN's own conduction band, whose electrons may hold the barrier up", "the search could add or remove atoms at the chemical potentials given, as if from a reservoir, and the interface energy includes what that gained; had the two crystals been their only source, with pure elements left over or the alloy's proportions shifted, the same cells would give 0.66 J/m², or less if those elements reacted in turn"]}, "run_times": ["structure search with the learned potential PET-MAD, 2 runs (136 to 145 atoms): 554 to 623 s each on 16 vCPUs (AMD EPYC).", "r²SCAN relaxation in our DFT code, 2 runs (136 to 145 atoms): 191 to 278 s each on 16 vCPUs (AMD EPYC, Intel Xeon).", "r²SCAN single point in our DFT code (145 atoms): 777 s on 16 vCPUs (Intel Xeon).", "r²SCAN single point in our DFT code (136 atoms): 141 s on 16 vCPUs (Intel Xeon)."]}